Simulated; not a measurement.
{"step": "CHCHC* → CHC* + CH*", "face": "Mo₅Si₃(110)", "about": "Part of a network of reactions for the thermal atomic layer deposition of Mo5Si3 on itself. The slab was cut from the crystal at rev-vdW-DF2's lattice (a = 9.661, c = 4.905 Å), and is 6.8 Å thick, with its lowest 39% of atoms held and Si outermost. In rev-vdW-DF2 it had the lowest surface energy of 18 endings of 3 low-index faces that aren't polar, each in its smallest cell, at chemical potentials midway between those of the film's equilibria with its two neighbouring solids. In rev-vdW-DF2's tests of this slab with Cl, CO and an adatom, a finer k-mesh than the energies' moved an energy of adsorption by up to 0.01 eV (0.7%), a wider cell (where the site was the same) by 0.010 eV (0.5%), and more held layers by 0.11 eV (5.8%), where the percentages are of those energies' mean size.", "method": "Plane-wave PAW DFT in our DFT code. rev-vdW-DF2 made the structures and vibrations, from starts that learned potentials proposed, and r²SCAN+rVV10, optB88-vdW and RPBE are single points on those structures. optB88-vdW is close kin to rev-vdW-DF2, so their agreement shows little, and RPBE has no dispersion, so it binds large fragments too weakly. A star marks what is adsorbed. Each fragment is alone in its cell on a clean face, where a film that grows is crowded and rough. Energies are electronic, with no zero-point energy unless they say so. The slab is Mo30Si24, with its lowest 21 atoms held, in a cell of 1.01 nm² by 22.5 Å, with a dipole correction. Its k-mesh is 2×2 shifted for structures and 3×3 for energies, which are extrapolated from a Gaussian smearing of 0.2 eV. Each energy had a search for lower electronic states. rev-vdW-DF2's also tested for a magnet, and the other methods have spin only where it found one. Wavenumbers are with the slab held still, so by the reduced mass the stretch of a bond to one of its atoms is too low, by up to about half where that atom is much the lighter. Reactants and products are each at their lowest found, and apart, from runs that aren't among those timed here. Atoms count as bonded within 1.22 times the sum of their covalent radii plus 0.1 Å, and hollows of different stacking aren't told apart.", "search": "The learned potential PET-MAD began 18 scans and 40 guesses with the bonds half made, and refined the lowest, which it also tried at 24 other places. Another learned potential climbed from 32 copies of the lowest tops. DFT tried 2 of the lowest paths, and a lower one may exist. Moves between sites and conformers are taken to be faster than the step. One calculator jumped between all these structures, which is the likely cause of any warning on its trajectory's energy.", "known_errors": ["Against 15 barriers of small molecules on Ru, Rh, Ir and NiAl, derived from measurements (three are those of functionals that match molecular beams, one of them RPBE), the mean absolute error was 0.41 eV (46% of the mean size) in rev-vdW-DF2, 0.50 (55%) in r²SCAN+rVV10, 0.35 (39%) in optB88-vdW and 0.16 (18%) in RPBE. On average rev-vdW-DF2 put the 7 from the gas 0.56 eV (77%) too low, the 5 splittings on the surface 0.29 eV (31%) too low and the 3 recombinations 0.28 eV (22%) too high. In rev-vdW-DF2, 29 differences between them of over 0.2 eV (0.87 on average) were 58% off, and 86% had the right sign. So rev-vdW-DF2 missed our pass mark (0.2 eV and 25%, with differences under 50% off and 85% right in sign). RPBE met it. Trends between faces are barely tested. No measured case had a halogen, a precursor or a large ligand, or was on Mo or a silicide.", "A random 162 steps were searched again on PET-MAD alone, about three times as hard and from another seed. In rev-vdW-DF2 its top was over 0.1 eV lower (about 14% of a typical barrier) in 24, and that much higher in 11. Only 10 of the lower ones were converged saddles that lead to the products, and those were at most 0.5 eV lower.", "As a test of the program alone, VASP made r²SCAN+rVV10 single points on the same structures for 1099 steps of smaller fragments without spin. Its barriers differed from our DFT code's by a mean 0.004 eV (0.6% of their mean size), and by at most 0.03."], "outcome": "The top is a saddle that was converged on DFT's forces, with a negative curvature along its mode. DFT relaxations from its two sides gave the structures before and after it. Those could stop at 0.05 eV/Å, so either may be a shelf and no true minimum.", "top_above_the_reactants_eV": {"rev-vdW-DF2": 0.84, "r²SCAN+rVV10": 0.85, "optB88-vdW": 0.86, "RPBE": 0.83, "range": "0.03 eV, 4% of their mean size (0.02 eV without RPBE)"}, "reaction_energy_eV": {"rev-vdW-DF2": 0.1, "r²SCAN+rVV10": 0.1, "optB88-vdW": 0.08, "RPBE": 0.13, "range": "0.05 eV, 49% of their mean size (0.02 eV without RPBE)", "signs": "agree"}, "rates": {"about": "By transition-state theory, at kT/h over the highest in free energy of the top and the two sides, with no tunnelling, diffusion or count of equivalent paths. Where two fragments meet, a constant is per site, and is to be multiplied by both coverages. The adsorbate's atoms vibrate harmonically on a rigid slab, with imaginary modes and those under 50 cm⁻¹ raised to that, which understates the entropy of what is loosely bound.", "°C": [200, 300, 400], "forward": {"rev-vdW-DF2_zero_point_change_to_the_top_eV": -0.09, "rev-vdW-DF2_prefactor_over_the_top_at_300_°C_per_s": "8.6e+12", "log10_rate_constant_per_s": {"rev-vdW-DF2": [4.9, 6.3, 7.4], "r²SCAN+rVV10": [4.8, 6.3, 7.3], "optB88-vdW": [4.7, 6.2, 7.2], "RPBE": [5.0, 6.4, 7.5], "range": [0.3, 0.2, 0.3], "range_without_RPBE": [0.2, 0.1, 0.2]}}, "backward": {"rev-vdW-DF2_zero_point_change_to_the_top_eV": 0.03, "rev-vdW-DF2_prefactor_over_the_top_at_300_°C_per_s": "1.8e+12", "log10_rate_constant_per_s": {"rev-vdW-DF2": [4.1, 5.5, 6.5], "r²SCAN+rVV10": [4.0, 5.4, 6.4], "optB88-vdW": [3.7, 5.1, 6.2], "RPBE": [4.5, 5.9, 6.8], "range": [0.8, 0.8, 0.6], "range_without_RPBE": [0.4, 0.4, 0.3]}}}, "in_rev-vdW-DF2": {"apart": {"CHCHC*": "C to 2 Mo and 1 Si; C to 1 Mo; C to 1 Mo and 1 Si", "CH*": "C to 2 Mo and 1 Si", "CHC*": "C to 2 Mo and 1 Si; C to 2 Mo"}, "along_the_path": {"before": {"eV_against_the_top_on_the_structures_mesh": -0.78, "parting_C2–C4_Å": 1.42, "bonded": "C to 2 Mo and 1 Si; C to 1 Mo; C to 1 Mo and 1 Si"}, "top": {"eV_against_the_top_on_the_structures_mesh": 0.0, "parting_C2–C4_Å": 1.91, "bonded": "C to 2 Mo and 1 Si; C to 1 Mo; C to 1 Mo and 2 Si"}, "after": {"eV_against_the_top_on_the_structures_mesh": -0.58, "parting_C2–C4_Å": 2.78, "bonded": "C to 2 Mo and 1 Si; C to 2 Mo; C to 1 Mo and 2 Si"}}, "at_the_top": {"bonds_to_the_slab_Å": {"C1–Si(s)": [1.85], "C1–Mo(s)": [2.16, 2.26], "C2–Mo(s)": [2.1], "C4–Si(s)": [1.88, 1.92], "C4–Mo(s)": [2.35]}, "own_bonds_Å": {"C1–C2": 1.37, "C2–H3": 1.09, "C2–C4": 1.91, "C4–H5": 1.09}, "bader_charge_e": -2.61, "bader_charges_e": {"C1": -1.08, "C2": -0.22, "H3": 0.09, "C4": -1.48, "H5": 0.1}, "work_function_eV": {"clean": 4.92, "with_it": 4.43}, "d_band_centre_of_the_bonded_atoms_when_clean_eV": -0.32, "largest_move_of_a_slab_atom_Å": 0.17, "wavenumbers_cm-1": "441i 300 338 440 470 516 556 581 705 759 875 1071 1324 3046 3082", "structure_Å": "C1 0.00 0.00 0.36; C2 0.26 -1.19 1.00; H3 0.93 -1.41 1.84; C4 -1.00 -2.62 1.04; H5 -0.96 -2.66 2.13; Si(s) -1.11 0.94 -0.78; Mo(s) 1.71 0.26 -0.93; Mo(s) -0.08 -1.82 -0.97; Si(s) -0.67 -4.21 0.01; Si(s) -2.54 -2.44 -0.01"}}, "run_times": ["a search for a fragment's poses with the learned potential PET-MAD (59 atoms): 246 s on 16 vCPUs (Intel Xeon).", "a search for a step's saddles with the learned potential PET-MAD (59 atoms): 500 s on 16 vCPUs (Intel Xeon).", "rev-vdW-DF2 search for a saddle and its ends in our DFT code, with the learned potential PET-MAD choosing the steps (59 atoms): 462 s on 16 vCPUs (Intel Xeon).", "rev-vdW-DF2 relaxation of a slab in our DFT code (54 atoms): 20 s on 16 vCPUs (AMD EPYC).", "rev-vdW-DF2 single point on a slab in our DFT code, with a search for lower electronic states, 3 runs (54 to 59 atoms): 14 to 284 s each on 16 vCPUs (AMD EPYC, Intel Xeon).", "r²SCAN+rVV10 single point on a slab in our DFT code, with a search for lower electronic states, 2 runs (54 to 59 atoms): 105 to 297 s each on 16 vCPUs (Intel Xeon).", "optB88-vdW single point on a slab in our DFT code, with a search for lower electronic states, 2 runs (54 to 59 atoms): 19 to 65 s each on 16 vCPUs (AMD EPYC, Intel Xeon).", "RPBE single point on a slab in our DFT code, with a search for lower electronic states, 2 runs (54 to 59 atoms): 16 to 31 s each on 16 vCPUs (AMD EPYC).", "searches for saddles and their ends with a learned potential, and not DFT (59 atoms): 18 s on one shared H100.", "rev-vdW-DF2 force constants of an adsorbate by finite differences in our DFT code (59 atoms): 707 s on 16 vCPUs (Intel Xeon)."]}